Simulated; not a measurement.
{"formula": "BiInTe2", "space_group": "R3m", "property": "point defect", "of": {"defect": "Sn on Bi's site"}, "method": {"name": "r²SCAN+rVV10 supercell at one k-point, searched from several starting structures in PBEsol, corrected for its size, and set against HSE06's band edges", "program": "VASP 6.6.1, with our DFT code for the band edges and the permittivity, and pydefect 0.10.1 for the correction", "known_error": "Twenty donors' levels were 0.15 eV from measured ones on average, but the seven deeper than 0.1 eV were 0.4 off and the worst 1.4; formation energies were 0.5 eV off for Schottky and Frenkel pairs, nearly all in halides, and a like calculation of neutral oxygen vacancies was 0.8 eV off; those tests had no host whose gap r²SCAN closes."}, "notes": ["Charges from +1 to −1 were calculated, in a supercell of 48 atoms whose images lie 12.3 Å apart. There, at one mean-value k-point, away from Γ, VASP relaxed eight defect structures with PBEsol, and then, with r²SCAN+rVV10, the best at each charge that the defect held. A relaxation stops, often at its first step in the second functional, once it is predicted to gain under 4 meV more in the first or 8 meV in the second, and that gain is counted. One that runs out of steps may have up to 50 meV left. The size correction (after Kumagai and Oba) uses a static permittivity of 74 to 154 by axis, from our DFT code's perturbation theory with r²SCAN. That functional gives this crystal next to no gap, so the permittivity is a rough one, from a coarse k-mesh that avoids the points of high symmetry."], "caution": "Some of these results are doubtful; see the notes after them.", "values": {"host_band_gap_eV": 0.15, "stable_charges": [0, -1], "transition_levels": [{"charges": "0/-1", "above_valence_band_eV": 0.0, "below_conduction_band_eV": 0.15, "kind": "shallow acceptor"}], "formation_energy_with_fermi_level_at_valence_band_top_eV": {"0": -0.03, "-1": -0.02}, "formation_energy_with_fermi_level_in_mid_gap_eV": -0.1, "growth_for_these_energies": {"favours_the_defect": "most", "chemical_potentials_from_elements_at_0_K_eV": {"Sn": -0.21, "Bi": -0.04}, "in_equilibrium_with": ["the phases into which the crystal would decompose, in its place", "solid Bi₂Te₃ from the Materials Project", "solid InTe (structure by analogy)", "solid BiInTe from OQMD", "solid Bi₆SnTe₁₀ (structure by analogy)"]}}, "structure": {"cell": {"a": 4.412, "c": 24.324}, "sites": [["Bi", "3a", 0, 0, 0], ["In", "3a", 0, 0, 0.1724], ["Te", "3a", 0, 0, 0.4075], ["Te", "3a", 0, 0, 0.5879]], "relaxed_in": "r²SCAN+rVV10", "starting_structure": "a calculated one from the Alexandria database"}, "ground_state": {"method": "r²SCAN+rVV10", "program": "our DFT code", "energy_above_hull_meV_per_atom": 90, "magnetic_order": "none"}, "notes_on_the_results": {"notes": ["The perfect crystal gains by a distortion that a defect or a carrier set off in another calculation, so it is probably unstable at 0 K, and these numbers are for the undistorted form.", "Aligned by the mean electrostatic potential, HSE06's valence-band top lies 0.08 eV below r²SCAN+rVV10's, and its conduction-band bottom 0.10 eV above r²SCAN+rVV10's, whose bands overlap by 0.03 eV with the supercell's settings. Since its bands meet or nearly do, r²SCAN+rVV10's edges needn't be the same states as HSE06's, so whatever rests on them is rough. Spin–orbit coupling is left out, and may narrow that gap by up to about 1 eV. Unless it is said below, a deep level stays put while those edges move, so its depth changes by that edge's shift.", "The level (0/−1) is shallow: no deeper state of its hole was found by a search that began in PBEsol, and a hydrogen-like model with a calculated band mass of 0.11 free-electron masses binds it by under 0.01 eV.", "At a charge of −1, it has 6 Te at 3.13 to 3.27 Å, where Bi had 6 Te at 3.12 to 3.19 Å.", "These energies put the crystal 90 meV per atom above its competing phases of other formulas, so it is taken as level with them, which narrows the chemical potentials' range or fixes them.", "No growth is in equilibrium with so unstable a crystal. Its own atoms' chemical potentials are on average 0.09 eV higher than those that are used, and one element's may be many times that, which would shift the formation energies, but not the levels. When neutral it costs about nothing, so it mixes freely with the host.", "With so narrow a gap in r²SCAN the bands are far from parabolic, so the band mass is rough, and so is a shallow level's depth. Only the nearest neighbours are listed, so longer bonds may be left out.", "The remaining notes are on the crystal's structure and ground state.", "Another structure of this formula, one built by analogy with a form of TlBiTe₂, in space group R-3m, lies 45 meV per atom below the crystal.", "The ground state's bands, in r²SCAN+rVV10, touch or overlap only slightly, and that functional can close a real gap."]}, "run_times": {"this_property": ["Our DFT code, r²SCAN single point, 2 runs (4 atoms): 5 s (75 k-points) and 28 s (1,728 k-points) on 4 vCPUs (AMD EPYC).", "Our DFT code, r²SCAN single point with band energies, 3 runs (4 atoms): from 10 s (392 k-points, bands at 11 k-points) to 20 s (392 k-points, bands at 181 k-points) on 4 vCPUs, summing to 42 s.", "Our DFT code, r²SCAN single point with band energies (4 atoms, 392 k-points, bands at 612 k-points): 17 s on 16 vCPUs (AMD EPYC).", "Our DFT code, HSE06 single point with band energies, 3 runs (4 atoms, 108 k-points): from 23 s (bands at 3 k-points) to 55 s (bands at 6 k-points) on 16 vCPUs (Intel Xeon), summing to 1.9 min.", "Our DFT code, r²SCAN DFPT permittivity and Born charges with their ground state (4 atoms, 64 k-points): 2.5 min on 4 vCPUs (Intel Xeon).", "Our DFT code, r²SCAN DFPT Γ-point phonons with their ground state (4 atoms, 64 k-points): 5.5 min on 4 vCPUs (Intel Xeon).", "pydefect, finite-size charge corrections, 7 runs: 2 to 4 s each on 4 vCPUs (Intel Xeon), summing to 19 s.", "Its runs, timed or not, include those on the perfect crystal, and any on an element, but not those behind its hull of competing phases."]}}